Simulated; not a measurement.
{"series": "Guests making the same hops into vacancies of amorphous Ru₅₀Ti₅₀: hop 1, between sites of Ru", "what_changes": "the guest", "about": "These values are gathered from the members' own records, and the series may have further members that aren't given here. A pair of members is compared in the methods that have both. The methods disagree on it if two put it in opposite orders, each by more than any stated margin, and it's otherwise too close to tell if one is within that margin. Signs are counted likewise. A percentage is null where the mean size is within the margin. Agreement between methods doesn't show that they're right.", "quantities": [{"quantity": "the energy of putting the guest on that site, against both elements, in eV", "methods_and_checks": ["Plane-wave PAW DFT, on paths that a learned potential proposed, in cells of 100 to 120 atoms that learned potentials quenched. The other methods are single points on them, and PBEsol's and RPBE's are scaled to their own volumes. This missed its check. In 14 cases in glasses of metals alone, changes between guests in the main method's mean activation over the host's own atom were set against those in measured activation energies of diffusion (Hahn et al., 1987; Dörner and Mehrer, 1991; Sharma et al., 1994; Faupel et al., 2003). They were off by a mean of 0.28 eV, or 99% of their measured size, and 3 of the 6 over 0.3 eV had the right sign. No barrier, binding, substitution energy or vacancy's energy was checked by itself. Sites differ, and one guest's barriers in one host scatter by a median 60% of their mean."], "members": [{"member": "Li", "r²SCAN": 1.27, "PBEsol": 1.2, "RPBE": 1.11}, {"member": "Be", "r²SCAN": 0.55, "PBEsol": 0.45, "RPBE": 0.44}, {"member": "B", "r²SCAN": 0.47, "PBEsol": 0.31, "RPBE": 0.42}, {"member": "Na", "r²SCAN": 2.91, "PBEsol": 2.94, "RPBE": 2.84}, {"member": "Mg", "r²SCAN": 1.34, "PBEsol": 1.31, "RPBE": 1.22}, {"member": "Al", "r²SCAN": 0.02, "PBEsol": -0.01, "RPBE": -0.04}, {"member": "Si", "r²SCAN": -0.69, "PBEsol": -0.92, "RPBE": -0.73}, {"member": "P", "r²SCAN": -1.33, "PBEsol": -1.54, "RPBE": -1.21}, {"member": "K", "r²SCAN": 5.16, "PBEsol": 4.98, "RPBE": 5.18}, {"member": "Ti", "r²SCAN": 0.51, "PBEsol": 0.44, "RPBE": 0.46}, {"member": "V", "r²SCAN": 0.86, "PBEsol": 0.8, "RPBE": 0.8}, {"member": "Cr"}, {"member": "Mn"}, {"member": "Fe"}, {"member": "Co"}, {"member": "Ni"}, {"member": "Cu", "r²SCAN": 0.77, "PBEsol": 0.65, "RPBE": 0.64}, {"member": "Zn", "r²SCAN": 0.52, "PBEsol": 0.45, "RPBE": 0.48}, {"member": "Ga", "r²SCAN": -0.1, "PBEsol": -0.21, "RPBE": -0.08}, {"member": "Ge", "r²SCAN": -0.33, "PBEsol": -0.56, "RPBE": -0.34}, {"member": "Y", "r²SCAN": 1.94, "PBEsol": 1.74, "RPBE": 1.78}, {"member": "Zr", "r²SCAN": 1.0, "PBEsol": 0.87, "RPBE": 0.88}, {"member": "Nb", "r²SCAN": 0.99, "PBEsol": 0.88, "RPBE": 0.88}, {"member": "Mo", "r²SCAN": 1.06, "PBEsol": 0.91, "RPBE": 0.95}, {"member": "Rh", "r²SCAN": -0.46, "PBEsol": -0.47, "RPBE": -0.46}, {"member": "Pd", "r²SCAN": -0.08, "PBEsol": -0.21, "RPBE": -0.16}, {"member": "Ag", "r²SCAN": 1.31, "PBEsol": 1.11, "RPBE": 1.18}, {"member": "In", "r²SCAN": 0.96, "PBEsol": 0.93, "RPBE": 1.07}, {"member": "Sb", "r²SCAN": 0.36, "PBEsol": 0.18, "RPBE": 0.35}, {"member": "La", "r²SCAN": 2.64, "PBEsol": 2.35, "RPBE": 2.46}, {"member": "Hf", "r²SCAN": 0.93, "PBEsol": 0.83, "RPBE": 0.85}, {"member": "Ta", "r²SCAN": 1.04, "PBEsol": 0.93, "RPBE": 0.92}, {"member": "W", "r²SCAN": 1.39, "PBEsol": 1.2, "RPBE": 1.24}, {"member": "Re", "r²SCAN": 0.71, "PBEsol": 0.66, "RPBE": 0.69}, {"member": "Ir", "r²SCAN": -0.66, "PBEsol": -0.61, "RPBE": -0.61}, {"member": "Pt", "r²SCAN": -0.91, "PBEsol": -0.88, "RPBE": -0.86}, {"member": "Au", "r²SCAN": 0.27, "PBEsol": 0.15, "RPBE": 0.23}, {"member": "Bi", "r²SCAN": 1.64, "PBEsol": 1.43, "RPBE": 1.6}]}, {"quantity": "the guest's binding to the vacancy, positive where they attract, in eV", "methods_and_checks": ["Plane-wave PAW DFT, on paths that a learned potential proposed, in cells of 100 to 120 atoms that learned potentials quenched. The other methods are single points on them, and PBEsol's and RPBE's are scaled to their own volumes. This missed its check. In 14 cases in glasses of metals alone, changes between guests in the main method's mean activation over the host's own atom were set against those in measured activation energies of diffusion (Hahn et al., 1987; Dörner and Mehrer, 1991; Sharma et al., 1994; Faupel et al., 2003). They were off by a mean of 0.28 eV, or 99% of their measured size, and 3 of the 6 over 0.3 eV had the right sign. No barrier, binding, substitution energy or vacancy's energy was checked by itself. Sites differ, and one guest's barriers in one host scatter by a median 60% of their mean."], "members": [{"member": "Li", "r²SCAN": -0.25, "PBEsol": -0.26, "RPBE": -0.24}, {"member": "Be", "r²SCAN": -0.33, "PBEsol": -0.35, "RPBE": -0.37}, {"member": "B", "note": "The vacancy didn't stay open beside this guest."}, {"member": "Na", "note": "The guest's places with and without the vacancy are 1.6 Å apart, so the difference between two sites might count as binding."}, {"member": "Mg", "r²SCAN": 0.09, "PBEsol": 0.11, "RPBE": 0.09}, {"member": "Al", "r²SCAN": 0.2, "PBEsol": 0.2, "RPBE": 0.15}, {"member": "Si", "r²SCAN": 0.12, "PBEsol": 0.1, "RPBE": 0.04}, {"member": "P", "r²SCAN": 0.13, "PBEsol": 0.07, "RPBE": 0.03}, {"member": "K", "note": "The guest's places with and without the vacancy are 1.5 Å apart, so the difference between two sites might count as binding."}, {"member": "Ti", "note": "The guest's places with and without the vacancy are 1.6 Å apart, so the difference between two sites might count as binding."}, {"member": "V", "r²SCAN": -0.12, "PBEsol": -0.23, "RPBE": -0.19}, {"member": "Cr"}, {"member": "Mn"}, {"member": "Fe"}, {"member": "Co"}, {"member": "Ni"}, {"member": "Cu", "r²SCAN": 0.01, "PBEsol": 0.0, "RPBE": 0.0}, {"member": "Zn", "r²SCAN": 0.14, "PBEsol": 0.11, "RPBE": 0.1}, {"member": "Ga", "r²SCAN": 0.28, "PBEsol": 0.24, "RPBE": 0.21}, {"member": "Ge", "r²SCAN": 0.38, "PBEsol": 0.33, "RPBE": 0.28}, {"member": "Y", "note": "The guest's places with and without the vacancy are 1.7 Å apart, so the difference between two sites might count as binding."}, {"member": "Zr", "note": "The guest's places with and without the vacancy are 1.7 Å apart, so the difference between two sites might count as binding."}, {"member": "Nb", "r²SCAN": -0.09, "PBEsol": -0.11, "RPBE": -0.12}, {"member": "Mo", "r²SCAN": -0.09, "PBEsol": -0.11, "RPBE": -0.1}, {"member": "Rh", "r²SCAN": 0.14, "PBEsol": 0.13, "RPBE": 0.12}, {"member": "Pd", "r²SCAN": 0.23, "PBEsol": 0.21, "RPBE": 0.2}, {"member": "Ag", "r²SCAN": 0.31, "PBEsol": 0.29, "RPBE": 0.27}, {"member": "In", "note": "Its record lists a doubt.", "r²SCAN": 0.67, "PBEsol": 0.65, "RPBE": 0.59}, {"member": "Sb", "r²SCAN": 1.0, "PBEsol": 0.91, "RPBE": 0.83}, {"member": "La", "note": "The guest's places with and without the vacancy are 1.3 Å apart, so the difference between two sites might count as binding."}, {"member": "Hf", "note": "The guest's places with and without the vacancy are 1.7 Å apart, so the difference between two sites might count as binding."}, {"member": "Ta", "r²SCAN": -0.06, "PBEsol": -0.06, "RPBE": -0.08}, {"member": "W", "r²SCAN": 0.04, "PBEsol": 0.0, "RPBE": 0.01}, {"member": "Re", "r²SCAN": 0.11, "PBEsol": 0.11, "RPBE": 0.1}, {"member": "Ir", "r²SCAN": 0.33, "PBEsol": 0.31, "RPBE": 0.28}, {"member": "Pt", "r²SCAN": 0.41, "PBEsol": 0.39, "RPBE": 0.35}, {"member": "Au", "r²SCAN": 0.5, "PBEsol": 0.47, "RPBE": 0.43}, {"member": "Bi", "note": "Its record lists a doubt.", "r²SCAN": 1.24, "PBEsol": 1.15, "RPBE": 1.06}]}, {"quantity": "the hop's barrier, in eV", "methods_and_checks": ["Plane-wave PAW DFT, on paths that a learned potential proposed, in cells of 100 to 120 atoms that learned potentials quenched. The other methods are single points on them, and PBEsol's and RPBE's are scaled to their own volumes. This missed its check. In 14 cases in glasses of metals alone, changes between guests in the main method's mean activation over the host's own atom were set against those in measured activation energies of diffusion (Hahn et al., 1987; Dörner and Mehrer, 1991; Sharma et al., 1994; Faupel et al., 2003). They were off by a mean of 0.28 eV, or 99% of their measured size, and 3 of the 6 over 0.3 eV had the right sign. No barrier, binding, substitution energy or vacancy's energy was checked by itself. Sites differ, and one guest's barriers in one host scatter by a median 60% of their mean."], "members": [{"member": "Li", "note": "The guest hardly rests at its start, as its path rises by under 0.05 eV, on the band or in the single points."}, {"member": "Be", "r²SCAN": 0.34, "PBEsol": 0.36, "RPBE": 0.33}, {"member": "B", "note": "Beside this guest, a host atom (Ti) moved into the vacancy, so the guest doesn't make this hop."}, {"member": "Na", "note": "From both sites the guest relaxed to within 1 Å of one place, so it makes no hop between them."}, {"member": "Mg", "note": "The guest hardly rests at its start, as its path rises by under 0.05 eV, on the band or in the single points."}, {"member": "Al", "r²SCAN": 0.35, "PBEsol": 0.35, "RPBE": 0.32}, {"member": "Si", "r²SCAN": 0.55, "PBEsol": 0.55, "RPBE": 0.49}, {"member": "P", "r²SCAN": 0.59, "PBEsol": 0.59, "RPBE": 0.52}, {"member": "K", "note": "From both sites the guest relaxed to within 1 Å of one place, so it makes no hop between them."}, {"member": "Ti", "note": "From both sites the guest relaxed to within 1 Å of one place, so it makes no hop between them."}, {"member": "V", "r²SCAN": 0.11, "PBEsol": 0.02, "RPBE": 0.05}, {"member": "Cr"}, {"member": "Mn"}, {"member": "Fe"}, {"member": "Co"}, {"member": "Ni"}, {"member": "Cu", "r²SCAN": 0.59, "PBEsol": 0.62, "RPBE": 0.56}, {"member": "Zn", "r²SCAN": 0.44, "PBEsol": 0.48, "RPBE": 0.41}, {"member": "Ga", "r²SCAN": 0.49, "PBEsol": 0.51, "RPBE": 0.43}, {"member": "Ge", "r²SCAN": 0.61, "PBEsol": 0.61, "RPBE": 0.52}, {"member": "Y", "note": "From both sites the guest relaxed to within 1 Å of one place, so it makes no hop between them."}, {"member": "Zr", "note": "From both sites the guest relaxed to within 1 Å of one place, so it makes no hop between them."}, {"member": "Nb", "note": "From both sites the guest relaxed to within 1 Å of one place, so it makes no hop between them."}, {"member": "Mo", "r²SCAN": 0.36, "PBEsol": 0.34, "RPBE": 0.36}, {"member": "Ru", "r²SCAN": 0.7, "PBEsol": 0.73, "RPBE": 0.68}, {"member": "Rh", "r²SCAN": 0.79, "PBEsol": 0.83, "RPBE": 0.76}, {"member": "Pd", "r²SCAN": 0.8, "PBEsol": 0.84, "RPBE": 0.76}, {"member": "Ag", "r²SCAN": 0.62, "PBEsol": 0.67, "RPBE": 0.59}, {"member": "In", "note": "Its record lists a doubt.", "r²SCAN": 0.46, "PBEsol": 0.51, "RPBE": 0.42}, {"member": "Sb", "r²SCAN": 0.8, "PBEsol": 0.8, "RPBE": 0.7}, {"member": "La", "note": "From both sites the guest relaxed to within 1 Å of one place, so it makes no hop between them."}, {"member": "Hf", "note": "From both sites the guest relaxed to within 1 Å of one place, so it makes no hop between them."}, {"member": "Ta", "note": "From both sites the guest relaxed to within 1 Å of one place, so it makes no hop between them."}, {"member": "W", "r²SCAN": 0.39, "PBEsol": 0.38, "RPBE": 0.37}, {"member": "Re", "r²SCAN": 0.84, "PBEsol": 0.81, "RPBE": 0.83}, {"member": "Ir", "r²SCAN": 1.1, "PBEsol": 1.12, "RPBE": 1.03}, {"member": "Pt", "r²SCAN": 1.1, "PBEsol": 1.13, "RPBE": 1.03}, {"member": "Au", "r²SCAN": 0.94, "PBEsol": 0.97, "RPBE": 0.87}, {"member": "Bi", "note": "Its record lists a doubt.", "r²SCAN": 0.8, "PBEsol": 0.81, "RPBE": 0.69}]}, {"quantity": "the energy of forming the vacancy beside the guest and making the hop, over that for the host's own atom, in eV", "methods_and_checks": ["Plane-wave PAW DFT, on paths that a learned potential proposed, in cells of 100 to 120 atoms that learned potentials quenched. The other methods are single points on them, and PBEsol's and RPBE's are scaled to their own volumes. This missed its check. In 14 cases in glasses of metals alone, changes between guests in the main method's mean activation over the host's own atom were set against those in measured activation energies of diffusion (Hahn et al., 1987; Dörner and Mehrer, 1991; Sharma et al., 1994; Faupel et al., 2003). They were off by a mean of 0.28 eV, or 99% of their measured size, and 3 of the 6 over 0.3 eV had the right sign. No barrier, binding, substitution energy or vacancy's energy was checked by itself. Sites differ, and one guest's barriers in one host scatter by a median 60% of their mean."], "members": [{"member": "Li", "note": "The guest hardly rests at its start, as its path rises by under 0.05 eV, on the band or in the single points."}, {"member": "Be", "r²SCAN": -0.04, "PBEsol": -0.02, "RPBE": 0.02}, {"member": "B", "note": "Beside this guest, a host atom (Ti) moved into the vacancy, so the guest doesn't make this hop."}, {"member": "Na", "note": "From both sites the guest relaxed to within 1 Å of one place, so it makes no hop between them."}, {"member": "Mg", "note": "The guest hardly rests at its start, as its path rises by under 0.05 eV, on the band or in the single points."}, {"member": "Al", "r²SCAN": -0.56, "PBEsol": -0.57, "RPBE": -0.5}, {"member": "Si", "r²SCAN": -0.28, "PBEsol": -0.28, "RPBE": -0.23}, {"member": "P", "r²SCAN": -0.25, "PBEsol": -0.21, "RPBE": -0.19}, {"member": "K", "note": "From both sites the guest relaxed to within 1 Å of one place, so it makes no hop between them."}, {"member": "Ti", "note": "From both sites the guest relaxed to within 1 Å of one place, so it makes no hop between them."}, {"member": "V", "r²SCAN": -0.47, "PBEsol": -0.48, "RPBE": -0.44}, {"member": "Cr"}, {"member": "Mn"}, {"member": "Fe"}, {"member": "Co"}, {"member": "Ni"}, {"member": "Cu", "r²SCAN": -0.12, "PBEsol": -0.1, "RPBE": -0.12}, {"member": "Zn", "r²SCAN": -0.4, "PBEsol": -0.36, "RPBE": -0.37}, {"member": "Ga", "r²SCAN": -0.49, "PBEsol": -0.45, "RPBE": -0.45}, {"member": "Ge", "r²SCAN": -0.47, "PBEsol": -0.45, "RPBE": -0.43}, {"member": "Y", "note": "From both sites the guest relaxed to within 1 Å of one place, so it makes no hop between them."}, {"member": "Zr", "note": "From both sites the guest relaxed to within 1 Å of one place, so it makes no hop between them."}, {"member": "Nb", "note": "From both sites the guest relaxed to within 1 Å of one place, so it makes no hop between them."}, {"member": "Mo", "r²SCAN": -0.26, "PBEsol": -0.28, "RPBE": -0.22}, {"member": "Rh", "r²SCAN": -0.06, "PBEsol": -0.03, "RPBE": -0.04}, {"member": "Pd", "r²SCAN": -0.13, "PBEsol": -0.1, "RPBE": -0.11}, {"member": "Ag", "r²SCAN": -0.39, "PBEsol": -0.34, "RPBE": -0.35}, {"member": "In", "note": "Its record lists a doubt.", "r²SCAN": -0.92, "PBEsol": -0.87, "RPBE": -0.85}, {"member": "Sb", "r²SCAN": -0.9, "PBEsol": -0.84, "RPBE": -0.8}, {"member": "La", "note": "From both sites the guest relaxed to within 1 Å of one place, so it makes no hop between them."}, {"member": "Hf", "note": "From both sites the guest relaxed to within 1 Å of one place, so it makes no hop between them."}, {"member": "Ta", "note": "From both sites the guest relaxed to within 1 Å of one place, so it makes no hop between them."}, {"member": "W", "r²SCAN": -0.35, "PBEsol": -0.35, "RPBE": -0.31}, {"member": "Re", "r²SCAN": 0.03, "PBEsol": -0.03, "RPBE": 0.05}, {"member": "Ir", "r²SCAN": 0.06, "PBEsol": 0.07, "RPBE": 0.07}, {"member": "Pt", "r²SCAN": -0.02, "PBEsol": 0.01, "RPBE": 0.01}, {"member": "Au", "r²SCAN": -0.27, "PBEsol": -0.23, "RPBE": -0.24}, {"member": "Bi", "note": "Its record lists a doubt.", "r²SCAN": -1.15, "PBEsol": -1.08, "RPBE": -1.05}]}]}